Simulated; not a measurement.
{"formula": "MoF4", "space_group": "P1", "property": "phonon spectrum", "method": {"name": "harmonic phonons by finite displacements in r²SCAN+U+rVV10", "program": "The DFT code for the forces and phonopy 4.13 for the interpolation, with our own scripts for the force constants and sums", "known_error": "In our tests of r²SCAN on magnetic insulators, mostly with a U, the highest optical frequency at Γ, without any longitudinal shift, was typically 1% from the measured one and at worst 35% (17 crystals), and the entropy, which lacks the spins' part, up to 22% too low (4)."}, "notes": ["The force constants are from frozen waves at 8 distinct wavevectors, on a superlattice that is at least 9 Å across.", "The LO–TO splitting is from Born charges and ε∞ found by perturbation theory with PBEsol+U, on the crystal as relaxed in PBEsol+U, with a U of 4.38 eV on Mo, so the longitudinal modes and the highest frequency are less sure than the rest.", "The optical frequencies at Γ are without the shift of the longitudinal modes.", "The sums over the modes are given whether or not the crystal survives to each temperature, and leave out anharmonicity, thermal expansion and the spins' part.", "An instability between the calculated wavevectors could be missed, as could a weak one to a uniform strain.", "The Debye temperature is that of a Debye spectrum with the same mean frequency, and can lie far from the usual one, which rests on the sound waves.", "The dispersion's lines are in the reciprocal axes of the conventional cell, and run from Γ up to the wave that doubles the primitive cell. A point with * is interpolated, which is least sure for the lowest branches, and can make a real mode imaginary. At ζ = 0 the longitudinal modes have their shift for that direction. On a superlattice under 10 Å across, a low mode with * can be off by half or more, as one was in our test of HfVGe. Here the interpolation may well make the lowest modes too soft.", "Wavevectors q are in the reciprocal axes of the conventional cell.", "The remaining notes are on the crystal's structure and ground state.", "r²SCAN+U+rVV10 can choose the wrong magnetic order, or give one to a crystal that really has none."], "caution": "Some of these results are doubtful; see the notes after them.", "structure": {"cell": {"a": 4.915, "b": 5.225, "c": 5.574, "alpha": 117.47, "beta": 102.42, "gamma": 90.01}, "sites": [["Mo", "1a", 0, 0, 0], ["Mo", "1a", 0.4451, 0.5024, 0.0048], ["F", "1a", 0.1661, 0.6352, 0.7659], ["F", "1a", 0.1656, 0.136, 0.7656], ["F", "1a", 0.2741, 0.3773, 0.2508], ["F", "1a", 0.287, 0.8777, 0.251], ["F", "1a", 0.6153, 0.3559, 0.7105], ["F", "1a", 0.6915, 0.8492, 0.6977], ["F", "1a", 0.7554, 0.3244, 0.1664], ["F", "1a", 0.7676, 0.8293, 0.1669]], "relaxed_in": "r²SCAN+U+rVV10 (U = 2.7 eV on Mo)", "starting_structure": "a calculated one from the Materials Project"}, "values": {"has_imaginary_modes": null, "highest_frequency_cm-1": 719, "optical_frequencies_at_gamma_cm-1": [27, 95, 125, 145, 176, 189, 219, 263, 269, 274, 292, 300, 317, 339, 347, 355, 362, 411, 425, 456, 457, 478, 504, 530, 560, 668, 685], "highest_longitudinal_frequency_at_gamma_cm-1": 715, "frequencies_at_zone_boundary_cm-1": {"q = (0, 0, 1/2)": [17, 21, 35, 71, 98, 124, 140, 175, 185, 222, 264, 271, 277, 292, 300, 317, 328, 342, 352, 359, 413, 423, 455, 478, 488, 521, 522, 567, 664, 719], "q = (1/2, 0, 0)": [60, 71, 85, 124, 133, 155, 187, 190, 198, 222, 239, 264, 269, 274, 307, 321, 331, 348, 352, 383, 429, 431, 435, 460, 500, 528, 550, 574, 682, 706], "q = (1/2, 0, 1/2)": [66, 85, 91, 130, 136, 150, 181, 192, 198, 219, 241, 262, 270, 276, 308, 321, 323, 336, 346, 389, 427, 429, 460, 462, 510, 515, 549, 556, 675, 703], "q = (1/2, 1/2, 1/2)": [74, 79, 109, 112, 167, 173, 190, 195, 219, 223, 234, 236, 246, 256, 321, 325, 363, 367, 377, 380, 415, 419, 437, 438, 514, 520, 540, 542, 673, 690], "q = (1/2, 1/2, 0)": [74, 79, 109, 112, 167, 173, 191, 194, 220, 223, 235, 236, 246, 256, 321, 325, 362, 366, 378, 381, 414, 419, 437, 438, 514, 520, 540, 543, 673, 690], "q = (0, 1/2, 0)": [77, 79, 109, 113, 121, 127, 177, 181, 211, 214, 244, 248, 263, 271, 330, 334, 338, 346, 359, 360, 416, 418, 458, 458, 513, 516, 570, 574, 677, 687], "q = (0, 1/2, 1/2)": [78, 79, 108, 111, 122, 127, 177, 181, 211, 214, 244, 248, 263, 272, 331, 333, 337, 346, 359, 360, 416, 418, 457, 458, 514, 514, 570, 573, 677, 687]}, "dispersion_cm-1": {"(ζ, 0, 0)": {"ζ = 0": [0, 0, 0, 27, 95, 125, 145, 176, 189, 219, 264, 274, 292, 298, 300, 317, 340, 347, 355, 362, 425, 432, 457, 478, 504, 530, 550, 577, 684, 710], "ζ = 1/4*": [30, 61, 82, 100, 108, 121, 159, 185, 205, 206, 254, 268, 283, 290, 302, 326, 332, 344, 357, 369, 427, 431, 447, 469, 502, 529, 550, 576, 683, 708], "ζ = 1/2": [60, 71, 85, 124, 133, 155, 187, 190, 198, 222, 239, 264, 269, 274, 307, 321, 331, 348, 352, 383, 429, 431, 435, 460, 500, 528, 550, 574, 682, 706]}, "(0, ζ, 0)": {"ζ = 0": [0, 0, 0, 27, 97, 125, 145, 176, 189, 219, 263, 269, 280, 292, 308, 318, 340, 347, 355, 362, 411, 452, 456, 463, 504, 530, 560, 590, 669, 694], "ζ = 1/4*": [36, 62, 71, 93, 115, 128, 164, 170, 194, 212, 251, 266, 279, 294, 306, 319, 335, 349, 352, 376, 402, 443, 456, 461, 506, 525, 564, 583, 672, 692], "ζ = 1/2": [77, 79, 109, 113, 121, 127, 177, 181, 211, 214, 244, 248, 263, 271, 330, 334, 338, 346, 359, 360, 416, 418, 458, 458, 513, 516, 570, 574, 677, 687]}, "(0, 0, ζ)": {"ζ = 0": [0, 0, 0, 27, 95, 125, 145, 178, 189, 219, 263, 269, 274, 292, 300, 317, 339, 347, 355, 362, 411, 425, 456, 478, 481, 504, 530, 560, 669, 710], "ζ = 1/4*": [9, 23, 25, 50, 96, 125, 142, 177, 186, 220, 264, 270, 275, 292, 300, 317, 337, 345, 352, 357, 412, 424, 455, 478, 484, 513, 526, 563, 667, 715], "ζ = 1/2": [17, 21, 35, 71, 98, 124, 140, 175, 185, 222, 264, 271, 277, 292, 300, 317, 328, 342, 352, 359, 413, 423, 455, 478, 488, 521, 522, 567, 664, 719]}}, "density_of_states": {"bin_width_cm-1": 40, "percent_of_modes": [1, 5, 7, 7, 8, 7, 9, 6, 11, 5, 7, 6, 5, 6, 3, 0, 3, 4]}, "mean_frequency_cm-1": 325, "mean_frequency_by_element_cm-1": {"Mo": 262, "F": 340}, "debye_temperature_of_the_mean_frequency_K": 623, "widest_gap_cm-1": 45, "branch_groups": [{"branches": 28, "range_cm-1": [0, 619], "kinetic_energy_percent": {"F": 80, "Mo": 20}}, {"branches": 2, "range_cm-1": [664, 719], "kinetic_energy_percent": {"F": 83, "Mo": 17}}], "zero_point_energy_meV_per_atom": 60.4, "vibrational_free_energy_meV_per_atom": {"50 K": 60, "100 K": 58, "200 K": 48, "298 K": 30, "600 K": -62, "1000 K": -241}, "vibrational_entropy_J_per_K_mol_atoms": {"50 K": 1.7, "100 K": 5.5, "200 K": 13.9, "298 K": 21.2, "600 K": 36.5, "1000 K": 48.8}, "isochoric_heat_capacity_J_per_K_mol_atoms": {"50 K": 3.2, "100 K": 8.4, "200 K": 16.1, "298 K": 19.9, "600 K": 23.4, "1000 K": 24.4}, "isochoric_specific_heat_at_298_K_J_per_g_K": 0.578, "mean_on_site_force_constant_N_per_m": {"Mo": 565, "F": 161}, "rms_displacement_along_one_axis_at_298_K_Å": null, "rms_displacement_along_one_axis_at_0_K_Å": null, "rms_displacement_by_axis_at_298_K_Å": null}, "ground_state": {"method": "r²SCAN+U+rVV10", "program": "dft", "energy_above_hull_meV_per_atom": 22, "magnetic_order": "antiferromagnetic"}, "notes_on_the_results": {"notes": ["No mode is imaginary at the wavevectors that were calculated. Between them the interpolation dips to 10i cm⁻¹ in a few modes, which is probably its own error.", "The zone's boundary is listed only where a wave doubles the cell. The softest mode there has 89% of its kinetic energy on F and 11% on Mo. F moves furthest.", "The displacements are unsettled and may be far off, and the sums at 50 to 200 K are less sure than the rest, since they rest on the longest waves, which the interpolation makes too soft.", "A mode at Γ or on the zone's boundary is too soft, beside the calculation's noise, to be sure of its frequency or that it's real.", "The forces are those of its calculated antiferromagnetic order at 0 K.", "The remaining notes are on the crystal's structure and ground state.", "The crystal's relaxation moved far from the starting structure.", "The crystal's structure is within 0.1 Å of space group Cm.", "Another structure of this formula, one built by analogy with a form of CrF₄, in space group C2/c, lies 8 meV per atom below the crystal.", "A U works against bonds between atoms of Mo or W, and favours moments in their place. In this crystal, atoms of Mo or W have moments, and their polyhedra share edges or faces. Not all such neighbours really bond. But if these do, their moments, their couplings and the gap may be false, and a form with shorter bonds may be more stable.", "The gap in r²SCAN+U+rVV10 may be too narrow, but a U on Mo or W can also open a gap in a crystal that is really a metal."]}, "run_times": {"this_property": ["r²SCAN+U+rVV10 single point, 280 runs (spin-polarised): from 10 s (20 atoms, 72 k-points) to 42 s (40 atoms, 36 k-points) on 16 vCPUs (AMD EPYC), summing to 2.0 h.", "PBEsol+U single point, 4 runs (20 atoms, spin-polarised): from 11 s (18 k-points, light settings) to 20 s (40 k-points) on 4 vCPUs (AMD EPYC), summing to 59 s.", "PBEsol+U search for the lowest filling of the orbitals, 2 runs (20 atoms, 12 k-points, spin-polarised, light settings): 12 to 49 s each on 4 vCPUs (AMD EPYC).", "PBEsol+U relaxation, 3 runs (20 atoms, spin-polarised): from 14 s (40 k-points, 2 steps) to 44 s (40 k-points, 16 steps) on 16 vCPUs (AMD EPYC), summing to 86 s.", "PBEsol+U single point with band energies, 2 runs (20 atoms, 144 k-points, spin-polarised): 29 s (bands at 14 k-points) and 52 s (bands at 139 k-points) on 16 vCPUs (AMD EPYC).", "PBEsol+U DFPT permittivity and Born charges with their ground state (20 atoms, 75 k-points, further k-points of its own for the field's response, spin-polarised): 74 s on 16 vCPUs (AMD EPYC).", "phonopy, phonon spectrum and thermal properties from given force constants (10 atoms): 5 s on 4 vCPUs (AMD EPYC).", "phonopy, phonon density of states from given force constants (10 atoms): 2 s on 4 vCPUs (AMD EPYC).", "phonopy, phonon dispersion from given force constants (10 atoms): 1 s on 4 vCPUs (AMD EPYC).", "Together these used 33 vCPU-hours."]}}